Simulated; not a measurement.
{"material": "Pbam Y₄C₅(010) on I4/mmm Hf₃Te₂(001)", "family": "joints between two conductors", "design": {"substrate": "Hf3Te2", "film": "Y4C5", "fit": 1}, "method": "One abrupt interface between two stoichiometric slabs in vacuum, at 0 K, with the film strained to the substrate. Indices are on the axes of each space group's standard setting. Each crystal was relaxed beforehand in r²SCAN+rVV10 in VASP. The learned potential PET-MAD ranked its faces and endings, and with D3 chose the arrangement, and but for magnetic metals and some other magnets set the film's thinning and inner displacements and each slab's far face, which DFT holds as they are. r²SCAN+rVV10 in our DFT code (PAW, 480 eV, dipole correction) relaxed up to 6 Å on each side of the interface, and the same atoms of each slab alone, for up to three pairs of endings. The values are those of the pair with the highest work of separation less the cost of its two cuts, which is the potential's less what the bare slabs gain in DFT.", "check_against_measurements": {"summary": "The works were compared with published values for 30 pairs. The 6 pairs of solid elements, whose values rest on estimated surface energies, were 0.27 J/m² off (root mean square), but the 24 of a metal on a carbide, nitride or boride, mostly measured as liquid drops and then raised by 28% (the median by which the solid metals' calculated surface energies exceed their liquids' measured surface tensions), were 1.3 J/m² too high on average, and their differences hardly beat predicting none (1.15 against 1.26 J/m²). The work functions of 41 faces, nearly all of elements, were 0.31 eV off, and 0.11 eV too low on average. Works between other compounds, and the distance, are unchecked. About a fifth of the library was added after this comparison: most of its magnets, ordered alloys and semimetals, every crystal of over 24 atoms, and those with Pr, Nd or a noble gas.", "properties": {"work of separation": {"bar": "missed, with an error in a change of 1.18 J/m², against a bar of 0.45 and 1.44 for predicting no change", "least_change_taken_as_resolved": "1.45 J/m²"}, "contact potential": {"bar": "missed, with an error in a change of 0.41 eV, against a bar of 0.30 and 0.82 for predicting no change", "least_change_taken_as_resolved": "0.45 eV"}}}, "warnings": ["Nothing tests how far the two crystals would react in time, or whether this interface could be grown. Other faces, endings or oxygen contents can give very different values."], "caution": "Some of these results are doubtful; see the notes after them.", "substrate": {"formula": "Hf3Te2", "space_group": "I4/mmm", "lattice_lengths_A": [3.68, 3.68, 18.276], "face": "(001)", "cells_in_the_ending": 1, "outer_planes_before_relaxing": "Te, Hf at 1.3 Å", "on_the_relaxed_bare_face": "each element's outermost atom lies at a depth of 0.0 Å for Te and 1.3 Å for Hf", "bare_work_function_eV": 4.1}, "film": {"formula": "Y4C5", "space_group": "Pbam", "lattice_lengths_A": [6.567, 11.939, 3.661], "face": "(010)", "cells_in_the_ending": 1, "outer_planes_before_relaxing": "C, Y at 0.5 Å, C at 0.9 Å, C at 1.3 Å", "on_the_relaxed_bare_face": "each element's outermost atom lies at a depth of 0.0 Å for C and 0.2 Å for Y", "note": "The lattice lengths are the unstrained crystal's, and the bare levels the strained film's.", "bare_work_function_eV": 2.53}, "fit": "6 cells of Y₄C₅(010) on 10 of Hf₃Te₂(001), with [101] along [010], in 135.4 Å² and 208 atoms; the film is strained by −1.3% and −4.9% in the plane and +1.7% along its normal", "values": {"work_of_separation_J_per_m2": 0.89, "shortest_distance_across_A": 3.06, "contact_potential_eV": -1.56}, "standard_errors": {"contact_potential_eV": 0.3, "shortest_distance_across_A": 0.06}, "definitions": {"work_of_separation_J_per_m2": "The energy to part the interface into two relaxed slabs, with the film still strained.", "shortest_distance_across_A": "The shortest distance between an atom of the substrate and one of the film.", "contact_potential_eV": "The film's work function less the substrate's, on the bare faces that join.", "standard_errors": "Rough allowances for tied endings, a field in a slab, charge in r²SCAN's bands or a semimetal's gap on the k-mesh. They aren't statistical, and leave out the method's own error."}, "search": ["the learned potential PET-MAD, with D3's dispersion, relaxed 32 placings of 2 pairs of endings, and has a work of separation of 0.88 J/m² for this one", "Hf₃Te₂ ends, before relaxing and in one cell of its face, in Te, Hf at 1.3 Å", "Y₄C₅ ends, before relaxing and in one cell of its face, in C, Y at 0.5 Å, C at 0.9 Å, C at 1.3 Å"], "other_endings": ["in the same DFT with Y₄C₅ ending in Y, C at 0.5 Å, Y at 1.0 Å, C at 2.4 Å, which ranks 0.00 J/m² behind: contact potential −0.95 eV and work of separation 0.90 J/m², with a bare work function of 3.14 eV for Y₄C₅ and Y–Te nearest across (its joined cell's furthest atom, of Y, moved 0.40 Å)", "another pair of endings ties with the first, in this ranking or in the potential's alone, so its values could have come first"], "bonding": "shortest distance across 3.06 Å (Y–Te, the film's atom first); contacts within 1.17 times their covalent radii and 0.7 Å of both atoms' shortest: Y–Te 8.1 per nm² at 3.06–3.83 Å, Y–Hf 1.5 per nm² at 3.82–3.85 Å", "structure": {"cell_A": [[-7.36, 0.0, 0.0], [-3.68, -18.4, 0.0], [0.0, 0.0, 43.2]], "symbols": "Te Hf Hf Hf Te Te Hf Hf Hf Te Te Hf Hf Hf Te Te Hf Hf Hf Te Te Hf Hf Hf Te Te Hf Hf Hf Te Te Hf Hf Hf Te Te Hf Hf Hf Te Te Hf Hf Hf Te Te Hf Hf Hf Te Te Hf Hf Hf Te Te Hf Hf Hf Te Te Hf Hf Hf Te Te Hf Hf Hf Te Te Hf Hf Hf Te Te Hf Hf Hf Te Te Hf Hf Hf Te Te Hf Hf Hf Te Te Hf Hf Hf Te Te Hf Hf Hf Te Y C Y C Y C C Y C Y C Y C Y C C Y C Y C Y C Y C C Y C Y C Y C Y C C Y C Y C Y C Y C C Y C Y C Y C Y C C Y C Y C Y C Y C C Y C Y C Y C Y C C Y C Y C Y C Y C C Y C Y C Y C Y C C Y C Y C Y C Y C C Y C Y C Y C Y C C Y C", "substrate_atoms": 100, "positions_from_the_learned_potential_A": [[-5.52, -12.88, 7.38], [-7.36, -14.72, 8.7], [-5.52, -12.88, 10.39], [-7.36, -14.72, 12.09], [-5.52, -12.88, 13.4], [-7.36, -14.72, 16.49], [-5.52, -12.88, 17.8], [-7.37, -14.71, 19.48], [-5.55, -12.89, 21.18], [-3.69, -11.04, 22.48], [-5.52, -9.2, 7.38], [-7.36, -11.04, 8.7], [-5.52, -9.2, 10.39], [-7.36, -11.04, 12.09], [-5.52, -9.2, 13.4], [-7.36, -11.04, 16.49], [-5.52, -9.2, 17.8], [-7.36, -11.03, 19.52], [-5.5, -9.19, 21.16], [-3.71, -7.32, 22.53], [-5.52, -5.52, 7.38], [-7.36, -7.36, 8.7], [-5.52, -5.52, 10.39], [-7.36, -7.36, 12.09], [-5.52, -5.52, 13.4], [-7.36, -7.36, 16.49], [-5.52, -5.52, 17.8], [-7.37, -7.39, 19.47], [-5.51, -5.49, 21.09], [-3.67, -3.69, 22.57], [-5.52, -1.84, 7.38], [-7.36, -3.68, 8.7], [-5.52, -1.84, 10.39], [-7.36, -3.68, 12.09], [-5.52, -1.84, 13.4], [-7.36, -3.68, 16.49], [-5.52, -1.84, 17.8], [-7.37, -3.66, 19.49], [-5.54, -1.84, 21.19], [-7.34, -18.39, 22.5], [-9.2, -12.88, 7.38], [-3.68, -14.72, 8.7], [-9.2, -12.88, 10.39], [-3.68, -14.72, 12.09], [-9.2, -12.88, 13.4], [-3.68, -14.72, 16.49], [-9.2, -12.88, 17.8], [-3.67, -14.7, 19.48], [-9.18, -12.87, 21.17], [-7.33, -11.02, 22.6], [-9.2, -9.2, 7.38], [-3.68, -11.04, 8.7], [-9.2, -9.2, 10.39], [-3.68, -11.04, 12.09], [-9.2, -9.2, 13.4], [-3.68, -11.04, 16.49], [-9.2, -9.2, 17.8], [-3.67, -11.05, 19.49], [-1.86, -9.19, 21.16], [-7.34, -7.31, 22.39], [-1.84, -5.52, 7.38], [-3.68, -7.36, 8.7], [-1.84, -5.52, 10.39], [-3.68, -7.36, 12.09], [-1.84, -5.52, 13.4], [-3.68, -7.36, 16.49], [-1.84, -5.52, 17.8], [-3.68, -7.37, 19.49], [-1.86, -5.51, 21.12], [-7.37, -3.72, 22.49], [-1.84, -1.84, 7.38], [-3.68, -3.68, 8.7], [-1.84, -1.84, 10.39], [-3.68, -3.68, 12.09], [-1.84, -1.84, 13.4], [-3.68, -3.68, 16.49], [-1.84, -1.84, 17.8], [-3.67, -3.63, 19.52], [-1.81, -1.84, 21.2], [-3.67, -18.37, 22.6], [-5.52, -16.56, 7.38], [-3.68, -0.0, 8.7], [-5.52, -16.56, 10.39], [-7.36, -18.4, 12.09], [-5.52, -16.56, 13.4], [-7.36, -18.4, 16.49], [-5.52, -16.56, 17.8], [-3.68, -0.05, 19.5], [-5.54, -16.57, 21.11], [-3.69, -14.76, 22.44], [-9.2, -16.56, 7.38], [-7.36, -0.0, 8.7], [-9.2, -16.56, 10.39], [-11.04, -18.4, 12.09], [-9.2, -16.56, 13.4], [-11.04, -18.4, 16.49], [-9.2, -16.56, 17.8], [-7.36, -0.02, 19.52], [-9.19, -16.58, 21.13], [-7.38, -14.74, 22.48], [-2.36, -4.7, 35.82], [-4.51, -5.48, 35.3], [-6.84, -6.19, 34.87], [-1.5, -5.17, 33.54], [-2.12, -2.73, 32.98], [-6.3, -6.54, 32.6], [-1.66, -5.03, 32.22], [-6.71, -4.27, 31.71], [-6.03, -6.72, 31.31], [-2.25, -4.62, 29.92], [-7.34, -3.9, 29.33], [-6.96, -6.21, 28.77], [-3.07, -4.11, 27.68], [-0.8, -3.4, 26.98], [-7.64, -5.76, 26.52], [-3.51, -3.95, 26.47], [-5.56, -4.86, 25.04], [-8.0, -5.54, 25.3], [-4.2, -7.76, 35.82], [-6.35, -8.55, 35.3], [-8.68, -9.25, 34.87], [-3.34, -8.24, 33.54], [-3.96, -5.8, 32.98], [-8.14, -9.6, 32.6], [-3.5, -8.1, 32.22], [-8.55, -7.34, 31.71], [-7.87, -9.79, 31.31], [-4.09, -7.69, 29.93], [-1.82, -6.96, 29.34], [-8.81, -9.27, 28.77], [-4.91, -7.18, 27.69], [-2.65, -6.46, 26.97], [-2.14, -8.84, 26.51], [-5.3, -6.96, 26.46], [-7.37, -7.99, 25.31], [-2.45, -8.63, 25.27], [-6.04, -10.83, 35.82], [-8.19, -11.61, 35.3], [-3.16, -12.32, 34.87], [-5.18, -11.3, 33.54], [-5.8, -8.87, 32.98], [-2.62, -12.67, 32.6], [-5.34, -11.16, 32.22], [-3.03, -10.4, 31.71], [-9.71, -12.85, 31.31], [-5.93, -10.76, 29.93], [-3.66, -10.03, 29.35], [-3.27, -12.34, 28.8], [-6.76, -10.25, 27.72], [-4.48, -9.53, 27.01], [-3.95, -11.88, 26.57], [-7.2, -10.14, 26.49], [-9.25, -11.02, 25.15], [-4.44, -11.68, 25.38], [-7.88, -13.9, 35.82], [-10.03, -14.68, 35.3], [-5.0, -15.39, 34.87], [-7.02, -14.37, 33.54], [-7.64, -11.93, 32.98], [-4.46, -15.74, 32.6], [-7.18, -14.23, 32.22], [-4.87, -13.47, 31.71], [-4.19, -15.92, 31.31], [-7.76, -13.83, 29.93], [-5.49, -13.11, 29.35], [-5.12, -15.43, 28.79], [-8.6, -13.34, 27.71], [-6.35, -12.59, 26.99], [-5.81, -14.99, 26.55], [-8.97, -13.14, 26.47], [-3.68, -14.08, 25.37], [-6.11, -14.71, 25.32], [-9.72, -16.96, 35.82], [-4.51, -17.75, 35.3], [-3.16, -0.05, 34.87], [-8.86, -17.44, 33.54], [-9.48, -15.0, 32.98], [-2.62, -0.4, 32.6], [-9.02, -17.3, 32.22], [-6.71, -16.54, 31.71], [-2.35, -0.59, 31.31], [-9.6, -16.9, 29.92], [-7.33, -16.18, 29.34], [-3.27, -0.1, 28.77], [-10.43, -16.38, 27.68], [-8.15, -15.67, 27.0], [-7.63, -18.05, 26.53], [-3.53, -16.32, 26.45], [-5.55, -17.14, 25.06], [-8.06, -17.68, 25.37], [-0.52, -1.63, 35.82], [-2.67, -2.41, 35.3], [-5.0, -3.12, 34.87], [-7.02, -2.1, 33.54], [-3.96, -18.07, 32.98], [-4.46, -3.47, 32.6], [-7.18, -1.96, 32.22], [-4.87, -1.2, 31.71], [-4.19, -3.65, 31.31], [-0.4, -1.56, 29.92], [-5.5, -0.84, 29.33], [-5.13, -3.15, 28.76], [-1.24, -1.06, 27.67], [-6.33, -0.34, 26.96], [-5.8, -2.72, 26.5], [-1.63, -0.85, 26.44], [-3.72, -1.8, 25.15], [-6.12, -2.41, 25.28]], "relaxed_positions_A": [[-5.52, -12.88, 7.38], [-7.36, -14.72, 8.7], [-5.52, -12.88, 10.39], [-7.36, -14.72, 12.09], [-5.52, -12.88, 13.4], [-7.36, -14.72, 16.49], [-5.52, -12.88, 17.8], [-7.38, -14.72, 19.5], [-5.54, -12.9, 21.17], [-3.69, -11.03, 22.46], [-5.52, -9.2, 7.38], [-7.36, -11.04, 8.7], [-5.52, -9.2, 10.39], [-7.36, -11.04, 12.09], [-5.52, -9.2, 13.4], [-7.36, -11.04, 16.49], [-5.52, -9.2, 17.8], [-7.36, -11.03, 19.51], [-5.51, -9.18, 21.17], [-3.71, -7.33, 22.55], [-5.52, -5.52, 7.38], [-7.36, -7.36, 8.7], [-5.52, -5.52, 10.39], [-7.36, -7.36, 12.09], [-5.52, -5.52, 13.4], [-7.36, -7.36, 16.49], [-5.52, -5.52, 17.8], [-7.37, -7.36, 19.5], [-5.51, -5.49, 21.13], [-3.67, -3.67, 22.56], [-5.52, -1.84, 7.38], [-7.36, -3.68, 8.7], [-5.52, -1.84, 10.39], [-7.36, -3.68, 12.09], [-5.52, -1.84, 13.4], [-7.36, -3.68, 16.49], [-5.52, -1.84, 17.8], [-7.37, -3.67, 19.5], [-5.54, -1.86, 21.17], [-7.35, -18.4, 22.54], [-9.2, -12.88, 7.38], [-3.68, -14.72, 8.7], [-9.2, -12.88, 10.39], [-3.68, -14.72, 12.09], [-9.2, -12.88, 13.4], [-3.68, -14.72, 16.49], [-9.2, -12.88, 17.8], [-3.67, -14.71, 19.5], [-9.19, -12.88, 21.16], [-7.34, -11.03, 22.56], [-9.2, -9.2, 7.38], [-3.68, -11.04, 8.7], [-9.2, -9.2, 10.39], [-3.68, -11.04, 12.09], [-9.2, -9.2, 13.4], [-3.68, -11.04, 16.49], [-9.2, -9.2, 17.8], [-3.68, -11.03, 19.49], [-1.85, -9.18, 21.16], [-7.34, -7.32, 22.5], [-1.84, -5.52, 7.38], [-3.68, -7.36, 8.7], [-1.84, -5.52, 10.39], [-3.68, -7.36, 12.09], [-1.84, -5.52, 13.4], [-3.68, -7.36, 16.49], [-1.84, -5.52, 17.8], [-3.68, -7.36, 19.5], [-1.86, -5.52, 21.16], [-7.39, -3.71, 22.52], [-1.84, -1.84, 7.38], [-3.68, -3.68, 8.7], [-1.84, -1.84, 10.39], [-3.68, -3.68, 12.09], [-1.84, -1.84, 13.4], [-3.68, -3.68, 16.49], [-1.84, -1.84, 17.8], [-3.68, -3.66, 19.51], [-1.82, -1.83, 21.17], [-3.66, -18.41, 22.57], [-5.52, -16.56, 7.38], [-3.68, -0.0, 8.7], [-5.52, -16.56, 10.39], [-7.36, -18.4, 12.09], [-5.52, -16.56, 13.4], [-7.36, -18.4, 16.49], [-5.52, -16.56, 17.8], [-3.69, -0.03, 19.51], [-5.53, -16.57, 21.12], [-3.7, -14.75, 22.51], [-9.2, -16.56, 7.38], [-7.36, -0.0, 8.7], [-9.2, -16.56, 10.39], [-11.04, -18.4, 12.09], [-9.2, -16.56, 13.4], [-11.04, -18.4, 16.49], [-9.2, -16.56, 17.8], [-7.35, -0.02, 19.51], [-9.2, -16.57, 21.16], [-7.36, -14.75, 22.53], [-3.0, -4.74, 35.87], [-5.16, -5.52, 35.35], [-7.49, -6.23, 34.92], [-2.15, -5.21, 33.59], [-2.77, -2.78, 33.03], [-6.95, -6.58, 32.66], [-2.3, -5.07, 32.27], [-7.36, -4.31, 31.76], [-6.68, -6.76, 31.36], [-2.86, -4.67, 29.98], [-7.93, -3.97, 29.32], [-7.55, -6.3, 28.89], [-3.63, -4.06, 27.69], [-1.16, -3.57, 26.99], [-8.42, -5.97, 26.53], [-3.69, -4.11, 26.4], [-5.53, -4.9, 24.9], [-7.56, -5.49, 25.73], [-4.84, -7.81, 35.87], [-7.0, -8.59, 35.35], [-9.33, -9.3, 34.92], [-3.99, -8.28, 33.59], [-4.61, -5.84, 33.03], [-8.79, -9.65, 32.66], [-4.14, -8.14, 32.27], [-9.2, -7.38, 31.76], [-8.52, -9.83, 31.36], [-4.73, -7.77, 29.96], [-2.46, -7.02, 29.41], [-9.35, -9.37, 28.97], [-5.62, -7.26, 27.57], [-3.17, -6.59, 27.14], [-2.53, -8.98, 26.63], [-5.43, -7.15, 26.29], [-7.58, -7.96, 25.48], [-2.48, -8.69, 25.38], [-6.68, -10.87, 35.87], [-8.84, -11.66, 35.35], [-3.81, -12.36, 34.92], [-5.83, -11.35, 33.59], [-6.45, -8.91, 33.03], [-3.26, -12.71, 32.66], [-5.98, -11.21, 32.27], [-3.68, -10.45, 31.76], [-10.36, -12.9, 31.36], [-6.54, -10.83, 29.97], [-4.26, -10.1, 29.35], [-3.84, -12.45, 28.95], [-7.37, -10.22, 27.63], [-4.81, -9.7, 26.98], [-4.55, -12.12, 26.69], [-7.21, -10.31, 26.35], [-9.23, -11.08, 25.07], [-4.02, -11.63, 25.6], [-8.52, -13.94, 35.87], [-10.68, -14.72, 35.35], [-5.65, -15.43, 34.92], [-7.67, -14.41, 33.59], [-8.29, -11.98, 33.03], [-5.11, -15.78, 32.66], [-7.82, -14.27, 32.27], [-5.52, -13.51, 31.76], [-4.84, -15.96, 31.36], [-8.4, -13.9, 29.96], [-6.12, -13.18, 29.39], [-5.68, -15.53, 28.97], [-9.25, -13.31, 27.56], [-6.72, -12.76, 27.1], [-6.24, -15.15, 26.6], [-8.97, -13.29, 26.28], [-3.75, -14.09, 25.51], [-5.98, -14.71, 25.43], [-10.36, -17.01, 35.87], [-5.16, -17.79, 35.35], [-3.81, -0.1, 34.92], [-9.51, -17.48, 33.59], [-10.13, -15.04, 33.03], [-3.26, -0.45, 32.66], [-9.66, -17.34, 32.27], [-7.36, -16.58, 31.76], [-3.0, -0.63, 31.36], [-10.23, -16.97, 29.96], [-7.94, -16.25, 29.35], [-3.84, -0.18, 28.9], [-11.05, -16.31, 27.62], [-8.47, -15.86, 27.02], [-8.37, -18.27, 26.55], [-3.49, -16.43, 26.34], [-5.48, -17.13, 24.93], [-7.46, -17.74, 25.81], [-1.16, -1.67, 35.87], [-3.32, -2.46, 35.35], [-5.65, -3.16, 34.92], [-7.67, -2.15, 33.59], [-4.61, -18.11, 33.03], [-5.11, -3.51, 32.66], [-7.82, -2.01, 32.27], [-5.52, -1.25, 31.76], [-4.84, -3.7, 31.36], [-1.03, -1.64, 29.93], [-6.11, -0.91, 29.39], [-5.68, -3.26, 28.89], [-1.91, -1.09, 27.52], [-6.81, -0.49, 27.07], [-6.27, -2.88, 26.5], [-1.73, -0.94, 26.24], [-3.85, -1.74, 25.29], [-6.1, -2.42, 25.32]], "largest_force_eV_per_A": 1.332}, "notes_on_the_results": {"warnings": ["Relaxation hadn't settled in the joined cell (1.33 eV/Å)."]}, "run_times": ["structure search with the learned potential PET-MAD and D3 (208 atoms): 272 s on 16 vCPUs (Intel Xeon).", "r²SCAN+rVV10 relaxation of a slab in our DFT code, 7 runs (100 to 208 atoms): 94 to 3,729 s each on 16 vCPUs (AMD EPYC).", "r²SCAN+rVV10 single point of a slab in our DFT code, 2 runs (208 atoms): 437 to 756 s each on 60 vCPUs (AMD EPYC, Intel Xeon).", "r²SCAN+rVV10 single point of a slab in our DFT code, 3 runs (100 to 108 atoms): 96 to 157 s each on 16 vCPUs (AMD EPYC, Intel Xeon)."]}